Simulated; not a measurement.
{"material": "amorphous Zr₀.₇Hf₀.₃O₁.₂₂N₀.₅₂ on 4H-SiC", "family": "amorphous insulators on GaN and silicon carbide", "design": {"channel": "4H-SiC", "host": "Zr", "guest": "Hf", "share": 0.3, "nitrogen": 0.3}, "what": "one cell of amorphous Zr₀.₇Hf₀.₃O₁.₂₂N₀.₅₂", "formula": "Hf11Zr26N20O44", "method": "Quenched from the melt with the learned potential PET-MAD, which also gave the vibrations, and relaxed with its cell in r²SCAN (our DFT code). The gap with vibrations is from one snapshot, so its difference from the gap at rest is noisy. A gap is at Γ. It passes over one filled level for every 20 anions, and up to as many empty ones that are spread over fewer than ten atoms. The optical permittivity is from r²SCAN in VASP.", "check_against_measurements": {"summary": "Barriers for holes were compared with 18 photoemission values from three groups, mostly of simple oxides on GaN. A change of insulator within one group's values was 0.63 eV off, against 1.03 eV for predicting no change, but among the metal oxides alone it was hardly better than predicting no change. Barriers for electrons failed the same check (1.6 eV off, no better than no change), and oxynitrides, the interface's own dipole and the other properties are unchecked.", "properties": {"barrier for holes": {"bar": "missed, with an error in a change of 0.63 eV, where 0.5 was allowed and predicting no change gives 1.03", "least_change_taken_as_resolved": "0.65 eV"}}, "failed": {"barrier for electrons": "an error in a change of 1.63 eV, against a bar of 0.50 and 1.60 for predicting no change"}}, "known_limit": "Against 12 measured cases on GaN and SiC, ten of this method's conduction edges were within about 0.8 eV, as often high as low. MgO's was about 3 eV too low, and that of an oxide of Al and Ti 1.5 eV too high. So a change in the barrier for electrons between insulators was no better than predicting none.", "caveats": ["By our own rule, a cell is partly crystallised if its cations' strongest Bragg peak is over half a perfect crystal's. Glassy ones have 0.15 to 0.4 of it, and some lie between.", "The hybrid's gaps of these glasses can miss those of real films by about 2 eV either way. Silica's is 9.9 eV against a measured 8.9 (Afanas'ev and Stesmans, 2000), and MgO's barriers on GaN are 2.3 eV for holes and 0.1 for electrons, against a measured 1.2 and 2.8 (Supardan and colleagues, 2019)."], "quench_ps": 13.8, "partly_crystallised": false, "density_g_cm3": 6.79, "optical_permittivity_zz": 5.669, "gap_ev": {"r2scan": 2.805, "hse06": 3.614, "dielectric_dependent_pbe0": 3.785, "dielectric_dependent_pbe0_with_vibrations": 3.76}, "cations": {"Hf": {"anions_around": 6.273, "median_bond_angstrom": 2.123}, "Zr": {"anions_around": 6.346, "median_bond_angstrom": 2.172}}, "largest_force_left_ev_angstrom": 0.02, "structure_from_learned_potential": {"lattice_angstrom": [[10.916, 0.0, 0.0], [0.0, 10.916, 0.0], [0.0, 0.0, 10.916]], "sites_fractional": [["Hf", 0.9861, 0.2315, 0.8872], ["Hf", 0.365, 0.1291, 0.2866], ["O", 0.1714, 0.8986, 0.0003], ["Zr", 0.7306, 0.7565, 0.1929], ["Zr", 0.2008, 0.3713, 0.2032], ["N", 0.3723, 0.0292, 0.9252], ["O", 0.9738, 0.0782, 0.4657], ["Zr", 0.0138, 0.7442, 0.6746], ["O", 0.76, 0.5913, 0.8693], ["O", 0.4331, 0.6675, 0.7159], ["Hf", 0.685, 0.294, 0.2584], ["N", 0.0043, 0.1406, 0.0457], ["O", 0.2014, 0.5777, 0.5436], ["Zr", 0.3137, 0.1455, 0.7526], ["Zr", 0.4777, 0.5179, 0.2707], ["Zr", 0.9456, 0.1506, 0.2143], ["Zr", 0.2408, 0.9239, 0.5669], ["O", 0.0157, 0.9745, 0.2444], ["O", 0.0702, 0.2487, 0.2971], ["N", 0.9931, 0.62, 0.8176], ["Hf", 0.9503, 0.9015, 0.4063], ["O", 0.1864, 0.8117, 0.7164], ["O", 0.8212, 0.3555, 0.8749], ["O", 0.3242, 0.7794, 0.468], ["N", 0.753, 0.3476, 0.6317], ["O", 0.7751, 0.8683, 0.3417], ["O", 0.8617, 0.1304, 0.7937], ["N", 0.292, 0.2126, 0.1255], ["Hf", 0.1513, 0.662, 0.3769], ["O", 0.2433, 0.037, 0.3977], ["Zr", 0.3881, 0.6171, 0.5496], ["Zr", 0.4338, 0.29, 0.5119], ["N", 0.3568, 0.4661, 0.1234], ["Zr", 0.1949, 0.0892, 0.0111], ["Zr", 0.6931, 0.224, 0.7764], ["O", 0.7937, 0.5964, 0.1119], ["O", 0.036, 0.664, 0.0458], ["O", 0.7326, 0.0905, 0.6018], ["N", 0.5319, 0.5323, 0.9087], ["Zr", 0.0687, 0.8193, 0.14], ["Zr", 0.1296, 0.4284, 0.6343], ["O", 0.8635, 0.8389, 0.5678], ["N", 0.5257, 0.6849, 0.188], ["O", 0.8059, 0.3816, 0.3947], ["Zr", 0.4261, 0.6351, 0.0216], ["O", 0.8755, 0.8273, 0.0954], ["N", 0.1553, 0.1652, 0.8505], ["N", 0.2675, 0.2932, 0.6135], ["O", 0.2258, 0.7697, 0.2402], ["O", 0.4251, 0.9608, 0.2166], ["Zr", 0.6731, 0.4773, 0.5134], ["O", 0.99, 0.7337, 0.3008], ["Zr", 0.4181, 0.8037, 0.3056], ["Zr", 0.789, 0.9463, 0.7449], ["O", 0.7151, 0.8268, 0.8951], ["N", 0.5554, 0.885, 0.4222], ["Zr", 0.4471, 0.304, 0.0469], ["O", 0.7601, 0.6159, 0.3525], ["N", 0.4906, 0.4528, 0.6019], ["Hf", 0.1253, 0.5443, 0.9257], ["O", 0.7156, 0.6141, 0.6346], ["N", 0.3818, 0.9683, 0.6791], ["N", 0.6353, 0.8494, 0.661], ["O", 0.5448, 0.6339, 0.4452], ["O", 0.0287, 0.3918, 0.7859], ["O", 0.6468, 0.9214, 0.1346], ["O", 0.5646, 0.3845, 0.3796], ["Hf", 0.3025, 0.8541, 0.8619], ["Zr", 0.7155, 0.4457, 0.0013], ["Zr", 0.6892, 0.7694, 0.499], ["Zr", 0.4188, 0.4499, 0.7783], ["O", 0.5456, 0.1775, 0.1804], ["N", 0.9372, 0.8543, 0.8042], ["O", 0.3261, 0.5775, 0.3498], ["O", 0.9671, 0.5561, 0.5924], ["N", 0.8262, 0.3561, 0.1535], ["N", 0.3016, 0.2923, 0.3675], ["O", 0.263, 0.6758, 0.9457], ["O", 0.0726, 0.5066, 0.2959], ["N", 0.4767, 0.797, 0.9235], ["Zr", 0.6227, 0.0175, 0.2994], ["Hf", 0.8839, 0.729, 0.9332], ["Hf", 0.8859, 0.5042, 0.2612], ["Zr", 0.6061, 0.7055, 0.7946], ["N", 0.7733, 0.1402, 0.3242], ["O", 0.6392, 0.0467, 0.8343], ["O", 0.2429, 0.5001, 0.7781], ["O", 0.6129, 0.2873, 0.9369], ["N", 0.5052, 0.1267, 0.4249], ["O", 0.1657, 0.0781, 0.6228], ["Zr", 0.5434, 0.0151, 0.5889], ["Hf", 0.8443, 0.2154, 0.5049], ["O", 0.3783, 0.2975, 0.8732], ["Hf", 0.1514, 0.1925, 0.473], ["O", 0.0888, 0.8101, 0.4952], ["Zr", 0.5475, 0.9614, 0.9719], ["Zr", 0.8638, 0.4928, 0.7351], ["O", 0.0125, 0.3008, 0.5443], ["O", 0.5081, 0.1951, 0.6747], ["O", 0.1034, 0.4041, 0.0412], ["O", 0.5867, 0.4153, 0.141]]}, "structure_after_r2scan": {"lattice_angstrom": [[10.876, -0.117, -0.163], [-0.117, 10.896, 0.064], [-0.163, 0.064, 10.982]], "sites_fractional": [["Hf", 0.9909, 0.2418, 0.9047], ["Hf", 0.3651, 0.1284, 0.2909], ["O", 0.1686, 0.893, 0.0018], ["Zr", 0.7267, 0.7606, 0.1894], ["Zr", 0.197, 0.3614, 0.1981], ["N", 0.3716, 0.0257, 0.9266], ["O", 0.9716, 0.0757, 0.4534], ["Zr", 0.0117, 0.747, 0.6776], ["O", 0.755, 0.5939, 0.865], ["O", 0.4319, 0.6605, 0.7151], ["Hf", 0.6885, 0.3018, 0.2554], ["N", 0.0122, 0.1357, 0.0557], ["O", 0.2096, 0.5675, 0.539], ["Zr", 0.3072, 0.1461, 0.7521], ["Zr", 0.4748, 0.517, 0.2677], ["Zr", 0.9492, 0.1327, 0.2229], ["Zr", 0.2432, 0.9229, 0.5659], ["O", 0.0242, 0.9634, 0.2492], ["O", 0.0683, 0.2452, 0.2987], ["N", 0.9887, 0.6228, 0.8215], ["Hf", 0.9536, 0.8939, 0.4075], ["O", 0.1846, 0.8137, 0.7179], ["O", 0.8198, 0.362, 0.8745], ["O", 0.3275, 0.7814, 0.4721], ["N", 0.7558, 0.3487, 0.6272], ["O", 0.7769, 0.8702, 0.3393], ["O", 0.8586, 0.1345, 0.8122], ["N", 0.2923, 0.2104, 0.1266], ["Hf", 0.1521, 0.6557, 0.3782], ["O", 0.2414, 0.0383, 0.4015], ["Zr", 0.3947, 0.6162, 0.5454], ["Zr", 0.4378, 0.2911, 0.513], ["N", 0.3501, 0.465, 0.1223], ["Zr", 0.1955, 0.0831, 0.0127], ["Zr", 0.6953, 0.2271, 0.7785], ["O", 0.7863, 0.6067, 0.1057], ["O", 0.0325, 0.6555, 0.0499], ["O", 0.741, 0.0926, 0.6031], ["N", 0.5277, 0.5263, 0.9091], ["Zr", 0.0686, 0.8133, 0.1402], ["Zr", 0.1278, 0.4274, 0.6365], ["O", 0.8678, 0.8412, 0.568], ["N", 0.5224, 0.6868, 0.1855], ["O", 0.8097, 0.3865, 0.3916], ["Zr", 0.4258, 0.6317, 0.0178], ["O", 0.8774, 0.8304, 0.0954], ["N", 0.1516, 0.1655, 0.8555], ["N", 0.2702, 0.2949, 0.6154], ["O", 0.2222, 0.7711, 0.2468], ["O", 0.4202, 0.9607, 0.2245], ["Zr", 0.6793, 0.4817, 0.5066], ["O", 0.9848, 0.7206, 0.3007], ["Zr", 0.4175, 0.7998, 0.309], ["Zr", 0.7932, 0.9524, 0.7483], ["O", 0.7137, 0.831, 0.898], ["N", 0.5575, 0.8899, 0.4235], ["Zr", 0.4464, 0.3018, 0.0451], ["O", 0.7575, 0.6177, 0.3481], ["N", 0.4958, 0.4546, 0.5981], ["Hf", 0.1213, 0.5414, 0.9245], ["O", 0.7225, 0.6153, 0.6303], ["N", 0.3832, 0.9708, 0.6811], ["N", 0.6382, 0.8488, 0.6606], ["O", 0.5481, 0.6396, 0.4417], ["O", 0.0261, 0.3943, 0.7853], ["O", 0.6433, 0.928, 0.1334], ["O", 0.5665, 0.3862, 0.3767], ["Hf", 0.2987, 0.8519, 0.8659], ["Zr", 0.7128, 0.4478, 0.9996], ["Zr", 0.6901, 0.7743, 0.4978], ["Zr", 0.4166, 0.4476, 0.7725], ["O", 0.5431, 0.1807, 0.1847], ["N", 0.9372, 0.8553, 0.8073], ["O", 0.331, 0.5865, 0.3473], ["O", 0.9736, 0.5569, 0.5961], ["N", 0.8237, 0.3709, 0.1489], ["N", 0.3002, 0.2915, 0.3671], ["O", 0.2593, 0.6757, 0.9485], ["O", 0.0766, 0.5021, 0.2913], ["N", 0.4761, 0.7955, 0.9186], ["Zr", 0.6212, 0.0222, 0.2978], ["Hf", 0.8808, 0.7289, 0.9355], ["Hf", 0.8887, 0.5169, 0.2574], ["Zr", 0.6057, 0.7079, 0.792], ["N", 0.7732, 0.1455, 0.3204], ["O", 0.6338, 0.0456, 0.8205], ["O", 0.2405, 0.4981, 0.7829], ["O", 0.6152, 0.2813, 0.9404], ["N", 0.5071, 0.1293, 0.4286], ["O", 0.1651, 0.0752, 0.623], ["Zr", 0.545, 0.0173, 0.5953], ["Hf", 0.8452, 0.218, 0.5017], ["O", 0.3782, 0.2953, 0.8715], ["Hf", 0.1531, 0.1925, 0.4731], ["O", 0.0908, 0.8019, 0.496], ["Zr", 0.5515, 0.9616, 0.9639], ["Zr", 0.8615, 0.4946, 0.7358], ["O", 0.0149, 0.2968, 0.5437], ["O", 0.5097, 0.198, 0.6754], ["O", 0.0914, 0.3915, 0.0291], ["O", 0.5825, 0.4177, 0.1387]]}, "run_times": ["r²SCAN and HSE06 on the channel's crystal in our DFT code (8 atoms): 8 s on 16 vCPUs (Intel Xeon).", "melt, quench and vibrations of the glass with PET-MAD, 6 runs (101 atoms): 1,932 to 2,300 s each on 4 vCPUs (AMD EPYC).", "r²SCAN relaxation of the glass in our DFT code, 6 runs (101 atoms): 90 to 422 s each on 16 vCPUs (AMD EPYC, Intel Xeon).", "levels of the glass in our DFT code, once with HSE06 and twice with dielectric-dependent PBE0, 6 runs (101 atoms): 323 to 860 s each on 16 vCPUs (AMD EPYC, Intel Xeon).", "melt and quench of the insulator on the channel with PET-MAD, 10 runs (277 atoms): 632 to 1,728 s each on 16 vCPUs (AMD EPYC, Intel Xeon).", "r²SCAN relaxation of the stack in our DFT code, 10 runs (373 atoms): 204 to 708 s each on 16 vCPUs (AMD EPYC, Intel Xeon)."]}